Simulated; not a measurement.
{"material": "amorphous C₈₃N₉Si₈ at 2.609 g/cm³", "family": "covalent amorphous films", "design": {"base": "C", "second": "N", "second_percent": 9, "third": "Si", "third_percent": 8, "fourth": null, "fourth_percent": 0, "packing": 78}, "nominal_atomic_percent": {"C": 83.0, "N": 9.0, "Si": 8.0}, "method": "One cell of this glass, which learned potentials quenched from the melt and DFT then relaxed. One cell's values scatter about the glass's. Springs hindered gas molecules from forming while it was hot, and where there is Si they also hinder any O from bonding to C or H. The density is an input. So fast a quench leaves far more dangling bonds than a real film has, and the composition may really crystallise or unmix. VASP then calculated the cells in r²SCAN+rVV10 at one k-point, without spin. A cell counts as relaxed if no force is over 0.15 eV/Å. A learned potential proposes how the ions follow a strain or a field, and directions in which it slides are pinned. That can leave one cell's modulus a fifth too high. The moduli are Voigt's averages, an upper bound. Neighbours are counted within 0.4 Å of the sum of their covalent radii but not across four-membered rings, and their means are over the atoms other than hydrogen. The mean bond length averages each kind of bond's median, and leaves out bonds to hydrogen. The formation energy is from the elements' crystals and molecules, whose runs had their own cutoff and k-meshes, with no correction. The electrons' responses are plain r²SCAN's. The spectrum is of independent electrons on a finer mesh, with the empty bands raised by HSE06's shift. The index is at 633 nm, from ε∞ in a finite field, with that spectrum's dispersion. A defect's absorption can pull a cell's index below √ε∞.", "check_against_measurements": {"summary": "Against measurements on deposited films, at their measured densities, this method's mean error, and its root-mean-square error in a change, were: Young's modulus 15% high and 31% (9 cases, and 4 with no value); index 31% high and 76% (10 cases, and 7 with no value); dielectric constant κ 4% low and 23% (13 cases, and 1 with no value). Over amorphous materials of all sorts, they were 1% high and 2% for 50 bond lengths, and 1% high and 13% for 53 coordination numbers. The index did no better than predicting no change. No formation energy or thermal conductivity was compared.", "properties": {"Young's modulus": {"bar": "missed, with an error in a change of 31%, against a bar of 22% and 143% for predicting no change", "least_change_taken_as_resolved": "37%"}, "dielectric constant κ": {"bar": "missed, with an error in a change of 23%, against a bar of 15% and 40% for predicting no change", "least_change_taken_as_resolved": "27%"}, "mean bond length": {"bar": "missed, with an error in a change of 2.7% among films, against a bar of 2% and 22% for predicting no change", "least_change_taken_as_resolved": "4%"}, "mean coordination number": {"bar": "missed, with an error in a change of 13% (15% among films), against a bar of 10% and 69% for predicting no change", "least_change_taken_as_resolved": "17%"}}, "failed": {"refractive index": "an error in a change of 76%, against a bar of 3.5% and 18% for predicting no change"}}, "atoms_in_the_cell": {"C": 85, "N": 10, "Si": 8}, "density_g_per_cm3": 2.609, "youngs_modulus_gpa": 320.3, "mean_coordination": 3.223, "mean_bond_length_angstrom": 1.506, "formation_energy_ev_per_atom": 0.358, "pressure_gpa": 1.017, "bulk_modulus_gpa": 186.785, "shear_modulus_gpa": 131.898, "hse06_gap_between_levels_at_gamma_ev": 0.816, "failures": ["It gave no response to a field. Its gap in r²SCAN is under 0.25 eV, which is too narrow for a finite field."], "structure_from_the_learned_potential": {"cubic_cell_side_angstrom": 9.59, "positions_angstrom": {"C": [[9.304, 9.001, 1.7], [7.357, 1.272, 3.769], [2.87, 0.968, 6.561], [5.628, 9.223, 8.522], [2.522, 7.677, 6.863], [7.676, 0.634, 0.334], [2.919, 8.278, 2.769], [2.271, 5.598, 3.755], [9.459, 5.146, 2.288], [4.062, 9.143, 0.741], [0.018, 4.718, 8.875], [7.357, 0.944, 7.5], [6.546, 2.986, 2.161], [5.148, 2.133, 4.441], [8.366, 1.886, 7.49], [3.883, 7.939, 0.046], [0.017, 6.818, 5.947], [0.691, 2.894, 1.785], [9.204, 8.95, 4.795], [0.026, 3.342, 5.497], [1.028, 1.196, 5.306], [4.899, 0.386, 0.039], [2.218, 1.461, 9.345], [7.366, 4.025, 2.462], [8.641, 1.636, 4.108], [7.902, 8.581, 4.43], [1.707, 8.503, 6.014], [4.732, 7.898, 8.394], [2.969, 6.886, 0.326], [7.192, 9.498, 8.55], [6.203, 6.886, 4.337], [3.656, 0.943, 2.83], [6.145, 1.131, 6.754], [8.228, 4.832, 1.509], [0.757, 6.015, 6.874], [3.597, 6.123, 3.949], [5.828, 5.565, 4.731], [2.79, 2.063, 2.788], [3.16, 9.494, 1.856], [2.945, 3.193, 3.587], [6.853, 4.497, 5.16], [6.705, 3.257, 6.084], [6.959, 9.551, 3.953], [7.461, 3.672, 3.961], [9.303, 2.703, 0.822], [1.107, 2.486, 5.85], [3.935, 4.169, 6.869], [0.049, 4.892, 7.515], [8.558, 3.88, 0.206], [1.715, 1.931, 1.951], [5.233, 7.883, 3.837], [1.67, 7.806, 2.875], [0.442, 7.755, 2.0], [4.711, 0.82, 3.698], [9.542, 1.627, 8.369], [1.975, 4.267, 3.383], [0.412, 0.353, 1.001], [6.48, 2.457, 3.566], [1.347, 1.746, 8.266], [7.979, 9.021, 1.231], [2.022, 6.396, 7.274], [1.936, 0.281, 5.864], [9.125, 1.294, 0.215], [4.488, 5.339, 4.759], [2.162, 2.287, 7.006], [0.17, 6.403, 2.731], [5.19, 0.385, 7.345], [3.918, 7.464, 3.509], [0.822, 4.101, 2.556], [1.832, 0.747, 1.052], [4.007, 4.189, 5.512], [9.538, 0.704, 4.62], [8.825, 4.215, 6.52], [7.997, 5.153, 5.739], [0.464, 8.066, 5.547], [8.347, 6.411, 5.455], [7.493, 7.285, 4.692], [5.597, 9.245, 3.787], [3.961, 3.13, 4.532], [3.849, 0.138, 7.108], [3.658, 8.347, 7.378], [7.888, 3.125, 6.907], [5.928, 2.164, 5.797], [8.759, 2.991, 4.42], [1.355, 6.556, 3.444]], "N": [[4.382, 5.159, 7.709], [3.087, 3.278, 7.599], [7.231, 6.368, 8.506], [0.131, 7.937, 8.761], [1.018, 5.358, 9.545], [4.99, 1.78, 0.081], [7.331, 3.535, 9.194], [5.513, 5.818, 0.656], [7.388, 7.877, 0.948], [3.387, 4.197, 0.433]], "Si": [[6.6, 2.288, 0.485], [7.153, 6.192, 0.726], [1.038, 7.077, 0.267], [8.097, 7.861, 8.688], [2.711, 5.393, 8.726], [3.556, 2.695, 9.278], [3.964, 5.534, 1.291], [5.508, 6.172, 8.466]]}}, "structure_relaxed_by_dft": {"cubic_cell_side_angstrom": 9.59, "positions_angstrom": {"C": [[9.288, 8.965, 1.653], [7.354, 1.283, 3.724], [2.867, 0.962, 6.56], [5.654, 9.215, 8.503], [2.537, 7.673, 6.84], [7.683, 0.617, 0.291], [2.909, 8.267, 2.762], [2.26, 5.581, 3.759], [9.467, 5.136, 2.25], [4.045, 9.162, 0.711], [0.084, 4.711, 8.858], [7.393, 0.913, 7.441], [6.594, 3.023, 2.083], [5.159, 2.155, 4.412], [8.398, 1.823, 7.477], [3.913, 7.954, 0.035], [0.018, 6.823, 5.95], [0.657, 2.869, 1.775], [9.203, 8.96, 4.779], [9.514, 3.312, 5.594], [1.021, 1.206, 5.302], [4.918, 0.396, 0.02], [2.237, 1.424, 9.367], [7.388, 4.059, 2.425], [8.635, 1.651, 4.088], [7.892, 8.595, 4.435], [1.726, 8.492, 5.979], [4.764, 7.906, 8.381], [3.0, 6.888, 0.335], [7.222, 9.46, 8.508], [6.189, 6.895, 4.349], [3.631, 0.939, 2.841], [6.148, 1.141, 6.751], [8.234, 4.843, 1.432], [0.788, 6.004, 6.84], [3.569, 6.126, 3.978], [5.807, 5.583, 4.76], [2.754, 2.045, 2.801], [3.138, 9.489, 1.847], [2.914, 3.18, 3.61], [6.816, 4.519, 5.212], [6.618, 3.302, 6.182], [6.951, 9.566, 3.962], [7.419, 3.686, 3.973], [9.276, 2.685, 0.798], [1.07, 2.48, 5.887], [3.927, 4.164, 6.875], [0.068, 4.913, 7.515], [8.63, 3.91, 0.114], [1.68, 1.907, 1.965], [5.223, 7.885, 3.841], [1.648, 7.79, 2.876], [0.424, 7.735, 2.002], [4.701, 0.822, 3.704], [9.566, 1.55, 8.363], [1.949, 4.244, 3.399], [0.398, 0.338, 1.01], [6.468, 2.488, 3.524], [1.364, 1.707, 8.288], [7.923, 8.994, 1.238], [2.05, 6.386, 7.246], [1.939, 0.281, 5.842], [9.114, 1.272, 0.212], [4.472, 5.348, 4.77], [2.161, 2.268, 7.031], [0.134, 6.396, 2.728], [5.203, 0.396, 7.337], [3.902, 7.463, 3.5], [0.802, 4.085, 2.553], [1.827, 0.72, 1.072], [3.989, 4.197, 5.519], [9.54, 0.713, 4.587], [8.77, 4.215, 6.614], [7.965, 5.162, 5.801], [0.471, 8.064, 5.527], [8.329, 6.414, 5.487], [7.483, 7.288, 4.702], [5.578, 9.252, 3.806], [3.945, 3.134, 4.529], [3.862, 0.124, 7.07], [3.685, 8.334, 7.342], [7.783, 3.219, 7.283], [5.945, 2.191, 5.793], [8.704, 3.001, 4.485], [1.341, 6.541, 3.429]], "N": [[4.397, 5.146, 7.739], [3.102, 3.257, 7.619], [7.261, 6.447, 8.57], [0.179, 7.926, 8.796], [1.099, 5.339, 9.542], [5.022, 1.783, 0.063], [7.435, 3.499, 8.868], [5.546, 5.799, 0.645], [7.169, 7.947, 1.225], [3.414, 4.182, 0.476]], "Si": [[6.653, 2.277, 0.375], [7.15, 6.314, 0.795], [1.091, 7.049, 0.3], [8.209, 7.855, 8.438], [2.741, 5.388, 8.712], [3.548, 2.686, 9.319], [3.991, 5.553, 1.237], [5.541, 6.176, 8.468]]}}, "run_times": ["melt and quenches on learned NEPs in LAMMPS, and an anneal on PET-MAD-S 1.6, 6 runs (97 to 104 atoms): 2,959 to 5,790 s each on 4 vCPUs (AMD EPYC, Intel Xeon).", "r²SCAN+rVV10 relaxation in VASP, 5 runs (97 to 103 atoms): 357 to 554 s each on 16 vCPUs (AMD EPYC, Intel Xeon).", "a step, with no result, 3 runs: 27 to 2,433 s each on 16 vCPUs (AMD EPYC, Intel Xeon).", "r²SCAN+rVV10 elastic constants in VASP, 5 runs (97 to 103 atoms): 531 to 847 s each on 16 vCPUs (AMD EPYC, Intel Xeon).", "HSE06 levels in VASP, 3 runs (97 to 103 atoms): 60 to 75 s each on 16 vCPUs (AMD EPYC).", "r²SCAN optical spectrum in VASP, 3 runs (97 to 103 atoms): 284 to 364 s each on 16 vCPUs (AMD EPYC, Intel Xeon)."]}